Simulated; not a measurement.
{"formula": "Rb4LiPu3O12", "space_group": "Fmm2", "property": "effective masses", "method": {"name": "r²SCAN without spin–orbit coupling or phonons, as the bare bands' conductivity masses, averaged over each edge's carriers at 300 K", "program": "The DFT code and BoltzTraP2 26.3.1"}, "notes": ["A carrier's mass is the harmonic mean over directions.", "The distance to the next band is the least at one k-point, among the states within 0.1 eV of the edge.", "The moments are held in their order, which a real crystal may have lost at 300 K. Another order, even of nearly the same energy, can halve or double a heavy mass.", "Values are capped at 50 mₑ. A heavier mass is only rough, and the interpolation's noise can make it far too light.", "The calculated cell is nearly 8 copies of a smaller one. That folds the bands, so the next band can be the same one, brought from another wavevector.", "In reality an actinide's 5f bands are much changed by spin–orbit coupling and by correlation, which are left out, so the figures for any edge that is made of them are only a rough guide.", "The remaining notes are on the crystal's structure and ground state.", "A partly filled 5f shell has several states in r²SCAN, and a calculation can end in one that is up to 0.1 eV per atom above the lowest, with another gap and another ranking of the magnetic orders. An order of the 5f electrons can distort a crystal far more here than it really does: in our tests it strained a cubic one by 3.5%.", "r²SCAN puts the filled 5f levels of plutonium too high and the empty ones too low, so the real gap may be much wider than r²SCAN's, as it was by 1.5 to 2 eV in our tests of three dioxides.", "The ground state's band edges weren't searched for again with spin–orbit coupling, so its gap with that may be too wide. The ground state's two gaps alone don't show whether spin–orbit coupling has inverted the bands.", "With spin–orbit coupling a gap in r²SCAN is usually too narrow, unless the bands are inverted, so it needn't be nearer the real one than the gap without.", "r²SCAN can choose the wrong magnetic order, or give one to a crystal that really has none."], "caution": "Some of these results are doubtful; see the notes after them.", "values": {"electron_mass_mₑ": 4.5, "electron_masses_by_direction_mₑ": {"along b": 2.9, "along a": 3.4, "along c": 32}, "electron_density_of_states_mass_mₑ": 3.8, "effective_density_of_conduction_states_at_300_K_per_cm3": 1.9e+20, "distance_to_the_next_conduction_band_of_its_spin_eV": 0.09, "hole_mass_mₑ": 8.1, "hole_masses_by_direction_mₑ": {"along a": 3.1, "along b": 20, "along c": "over 50"}, "hole_density_of_states_mass_mₑ": 7.5, "effective_density_of_valence_states_at_300_K_per_cm3": 5.2e+20, "distance_to_the_next_valence_band_of_its_spin_eV": 0.18}, "structure": {"cell": {"a": 8.575, "b": 12.181, "c": 12.207}, "sites": [["Rb", "8b", 0.25, 0.25, 0], ["Rb", "8d", 0.2405, 0, 0.2404], ["Li", "4a", 0, 0, 0.9529], ["Pu", "4a", 0, 0, 0.4963], ["Pu", "8c", 0, 0.2456, 0.7505], ["O", "8b", 0.25, 0.25, 0.2511], ["O", "8c", 0, 0.1198, 0.6183], ["O", "8c", 0, 0.1225, 0.3773], ["O", "8c", 0, 0.1343, 0.8562], ["O", "8c", 0, 0.1466, 0.1457], ["O", "8d", 0.2179, 0, 0.4951]], "relaxed_in": "r²SCAN", "starting_structure": "a calculated one from the Alexandria database"}, "ground_state": {"method": "r²SCAN", "program": "dft", "energy_above_hull_meV_per_atom": 0, "magnetic_order": "antiferromagnetic", "kind_of_order_is_decided_in_this_method": false}, "notes_on_the_results": {"notes": ["Holes: 3.13 mₑ along a, 19.7 along b and 1400 along c, with a harmonic mean of 8.07. Their density-of-states mass, with all bands and valleys, is 7.52 mₑ. At the edge's own wavevector, the next band of its spin lies 0.45 eV lower. Among the states within 0.1 eV of the edge, that vertical distance falls to about 0.18 eV.", "The gap of these bands, 0.59 eV, is well under HSE06's, 2.30, so their edges may be other states than the real ones, or have other shapes.", "The remaining notes are on the crystal's structure and ground state.", "The crystal's relaxation began in space group Im-3m with 20 atoms in the primitive cell, and didn't keep that symmetry.", "The ground state's moments on plutonium are the spins alone, without the orbital moments that spin–orbit coupling brings. The real moments on plutonium, and their order, may be quite different, or they may vanish.", "Against the structure on which the magnetic orders were first compared, the lowest one's relaxation shifts atoms by up to 0.52 Å."], "on_the_method": {"known_error": "We have no test on magnets or on bands as narrow as its electrons' and holes', whose masses depend strongly on the functional, and whose real carriers often hop as small polarons."}}, "run_times": {"this_property": ["r²SCAN single point with band energies, 7 runs (40 atoms, 128 k-points, spin-polarised): from 3.4 min (bands at 24 k-points) to 11 min (bands at 160 k-points) on 16 vCPUs (AMD EPYC), summing to 62 min.", "BoltzTraP2, band interpolation and Boltzmann transport (40 atoms, 14 bands, 280 irreducible k-points): 5 s on 4 vCPUs (AMD EPYC).", "Together these used 16 vCPU-hours."]}}